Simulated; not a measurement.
{"material": "HfB₂ on AlGaAs₂(110)", "family": "semiconductors under one contact", "design": {"semiconductor": "AlGaAs2", "face": "(110)", "contact": "HfB2"}, "name": "HfB₂ on AlGaAs₂(110)", "semiconductor": "AlGaAs2", "semiconductor_face": "(110)", "contact": "HfB2", "contact_structure": "AlB₂ type", "contact_space_group": "P6/mmm", "spin": "none, so any magnetic order is left out", "terminating_element": null, "segregated_element": null, "method": "Periodic cells of alternating semiconductor and contact, each with two interfaces and its own orientation of the contact, which takes the strain. The learned potential PET-MAD chose each cell's endings and arrangement. Our DFT code then relaxed all but the semiconductor's middle in r²SCAN (PAW, 480 eV). A barrier joins r²SCAN's Fermi level to the bulk's HSE06 band edges through the electrostatic potential in that middle, with spin–orbit coupling in the valence edge. It and the interface energy are means of the cell's two interfaces. The interface energy is against the bulk semiconductor and the strained contact, whose strain energy is the learned potential's, at the chemical potentials given, which are in the middle of any range that is left free, and against the pure element for any added atoms. That with no reservoir has each cell at the potentials that favour it least, of those that the two crystals allow with the difference between the two mixed elements held as given. A relaxation has settled once its forces are under 0.12 eV/Å and the next step promises under 0.03 eV, or once they are under 0.35 eV/Å and two steps have gained under 0.03 eV.", "check_against_measurements": {"summary": "The calculated electron barriers were compared with 84 published values, for cleanly laid metals and a few silicides on 16 semiconductors, and their difference between two semiconductors under one contact was 0.42 eV off (root mean square), or 0.38 eV without two partly finished cases. Diamond, SiC, GaN and ZnO were then set aside, as their barriers had been 0.6 to 1.2 eV off in separate checks of changing the contact, and on the other eleven it was 0.30 eV off, against 0.58 eV for predicting none, with barriers that were 0.16 eV too low on average, and nearly 0.4 eV on ZnS, ZnTe and CdTe. The difference between two contacts on one III–V crystal was worse than predicting none, and so was that between two nitrides or other such compounds on Si or Ge. On Ge, counting a later comparison, six of the seven contacts that were calculated under 0.35 eV measure 0.49 to 0.60. The ordered alloys, InAs, GaSb, AlSb, AlP, BP, BAs, BeTe, CdSe, the polar faces of CdS, compound contacts on any of these but Si and Ge, hole barriers, interface energies and the effect of changing the face are unchecked.", "properties": {"electron barrier": {"bar": "missed, with an error in a change of 0.42 eV, against a bar of 0.40 and 1.50 for predicting no change, once two partly finished cases are counted", "least_change_taken_as_resolved": "0.45 eV"}}, "failed": {"a barrier's change between two contacts on one III–V crystal": "an error in a change of 0.22 eV, against a bar of 0.40 and 0.17 for predicting no change", "a barrier's change between two nitrides or other such compounds on Si or Ge": "an error in a change of 0.36 eV, against a bar of 0.40 and 0.26 for predicting no change"}}, "notes": ["arsenic's chemical potential is against its layers as r²SCAN relaxed them, which lie much further apart than in grey arsenic", "every interface is clean and at 0 K; the search lets the outer 3 to 4 Å of each crystal mix, which for a reactive metal can take up most or all of the contact, as that may be only 11 Å thick", "the search is short and can miss the lowest arrangement, and the barriers have no image lowering or band bending", "the k-mesh is shifted to leave out the zone's centre, so states at a band's very edge aren't sampled; a negative barrier means that the Fermi level lies in the band, and its size is rough", "VASP supplied the band edges' small steps from the k-mesh to the true extrema, and the spin–orbit shift", "the two mixed elements' chemical potentials differ as the energies of formation of AlAs and GaAs do, or as nearly as the contact allows", "AlGaAs₂ is an ordered crystal, which stands for the alloy with equal parts", "a parent compound's calculated gap is 0.2 to 0.4 eV too narrow, so this crystal's is probably narrower than the real alloy's"], "caution": "Some of these results are doubtful; see the notes after them.", "electron_barrier_eV": 0.62, "hole_barrier_eV": 1.12, "hse06_band_gap_eV": 1.74, "interface_energy_J_per_m2": 1.76, "interface_energy_with_no_reservoir_J_per_m2": 3.27, "values_are": "means over the cells", "cells_without_a_result": 0, "barrier_standard_error_eV": 0.08, "barrier_standard_error_is": "from the 0.14 eV by which such a contact's cells usually scatter", "chemical_potentials_against_the_elements_eV": {"Al": -0.79, "Ga": -0.45, "As": -0.45, "Hf": -1.6, "B": -0.8}, "cells": [{"contact_face": "(0001)", "contact_strains_percent": [4.3, 2.4], "area_angstrom2": 91.0, "formula": "Al28As61B80Ga31Hf50", "electron_barrier_eV": 0.48, "hole_barrier_eV": 1.26, "interface_energy_J_per_m2": 1.49, "k_mesh": [6, 2, 1], "largest_force_eV_per_angstrom": 0.112, "relaxation_settled": true, "thickest_mixed_layer_angstrom": 0.0, "contact_atoms": 130, "contact_atoms_over_3.6_angstrom_from_the_semiconductors": 109, "structure_from_the_learned_potential": {"lattice_angstrom": [[0.0, 5.667, 0.0], [-16.059, 0.0, 0.0], [3.015, -2.666, 46.229]], "species": ["B", "B", "B", "B", "B", "B", "B", "B", "B", "B", "B", "B", "B", "B", "B", "B", "B", "B", "B", "B", "Hf", "Hf", "Hf", "Hf", "Hf", "Hf", "Hf", "Hf", "Hf", "Hf", "As", "As", "As", "As", "As", "Ga", "Ga", "Ga", "Al", "Al", "Al", "As", "Al", "As", "As", "As", "As", "As", "As", "As", "Ga", "Ga", "Ga", "Ga", "Al", "Al", "Al", "Al", "As", "As", "As", "As", "Ga", "As", "Ga", "As", "Ga", "As", "Ga", "As", "Al", "Al", "Al", "Al", "As", "As", "As", "As", "Ga", "As", "Ga", "As", "Ga", "As", "Ga", "As", "Al", "Al", "Al", "Al", "As", "As", "As", "As", "Ga", "As", "Ga", "As", "Ga", "As", "Ga", "As", "Al", "Al", "Al", "Al", "As", "As", "As", "As", "Ga", "As", "Ga", "As", "Ga", "As", "Ga", "As", "As", "As", "As", "As", "Al", "Al", "Al", "Al", "Ga", "Ga", "Ga", "Ga", "As", "As", "As", "As", "As", "As", "As", "As", "Al", "Al", "Al", "Al", "Ga", "Ga", "Ga", "Ga", "As", "As", "As", "As", "Hf", "Hf", "Hf", "Hf", "Hf", "Hf", "Hf", "Hf", "Hf", "Hf", "B", "B", "B", "B", "B", "B", "B", "B", "B", "B", "B", "B", "B", "B", "B", "B", "B", "B", "B", "B", "Hf", "Hf", "Hf", "Hf", "Hf", "Hf", "Hf", "Hf", "Hf", "Hf", "B", "B", "B", "B", "B", "B", "B", "B", "B", "B", "B", "B", "B", "B", "B", "B", "B", "B", "B", "B", "Hf", "Hf", "Hf", "Hf", "Hf", "Hf", "Hf", "Hf", "Hf", "Hf", "B", "B", "B", "B", "B", "B", "B", "B", "B", "B", "B", "B", "B", "B", "B", "B", "B", "B", "B", "B", "Hf", "Hf", "Hf", "Hf", "Hf", "Hf", "Hf", "Hf", "Hf", "Hf"], "cartesian_positions_angstrom": [[-3.012, 5.141, -17.979], [-4.622, 4.225, -17.98], [-12.65, 5.114, -17.965], [-11.042, 4.191, -17.965], [-11.04, 2.309, -17.959], [-6.23, 1.42, -17.967], [-9.426, 1.397, -17.959], [-3.002, 1.398, -17.956], [-4.624, 2.346, -17.962], [-9.411, 5.163, -17.951], [-15.862, 5.122, -17.934], [-1.405, 2.306, -17.932], [-12.65, 1.371, -17.93], [-7.823, 4.253, -17.94], [-1.402, 4.188, -17.925], [-6.239, 5.18, -17.939], [-14.251, 2.297, -17.916], [-7.82, 2.354, -17.933], [-14.25, 4.172, -17.908], [-15.86, 1.366, -17.894], [-4.615, 0.457, -16.42], [-11.027, 0.396, -16.404], [-1.456, 0.397, -16.319], [-14.232, 0.374, -16.308], [-9.452, 3.278, -16.307], [-3.042, 3.286, -16.294], [-6.2, 3.303, -16.269], [-12.605, 3.248, -16.241], [-7.819, 0.526, -16.255], [-15.86, 3.251, -16.219], [-7.923, 4.363, -14.458], [-1.577, 2.105, -14.32], [-10.453, 1.778, -14.309], [-5.788, 1.464, -14.296], [-14.156, 2.067, -14.246], [-3.996, 4.966, -14.174], [-12.421, 5.396, -14.137], [-15.914, 5.399, -14.118], [-5.954, 2.613, -12.113], [-10.159, 2.777, -12.098], [-1.911, 2.879, -12.032], [-8.011, 3.974, -12.057], [-14.084, 2.933, -11.966], [-12.079, 4.331, -11.977], [-4.012, 4.13, -11.946], [-16.042, 4.393, -11.912], [-10.04, 1.392, -10.087], [-2.005, 1.432, -10.056], [-6.012, 1.333, -10.058], [-14.041, 1.469, -10.014], [-8.031, 5.618, -10.108], [-3.991, 5.64, -9.996], [-12.059, 5.702, -9.967], [-16.045, 5.753, -9.921], [-6.032, 2.804, -8.049], [-10.024, 2.81, -8.045], [-2.012, 2.831, -8.024], [-14.045, 2.861, -7.998], [-8.031, 4.228, -8.074], [-4.02, 4.217, -8.018], [-12.028, 4.236, -8.02], [-0.005, 4.243, -8.01], [-12.044, 0.0, -6.022], [-14.051, 1.422, -6.022], [-8.029, 0.0, -6.022], [-10.037, 1.422, -6.022], [-4.015, 0.0, -6.022], [-6.022, 1.422, -6.022], [0.0, 0.0, -6.022], [-2.007, 1.422, -6.022], [-14.051, 2.833, -4.015], [-10.037, 2.833, -4.015], [-6.022, 2.833, -4.015], [-2.007, 2.833, -4.015], [-12.044, 4.245, -4.015], [-8.029, 4.245, -4.015], [-4.015, 4.245, -4.015], [0.0, 4.245, -4.015], [-12.044, 0.0, -2.007], [-14.051, 1.422, -2.007], [-8.029, 0.0, -2.007], [-10.037, 1.422, -2.007], [-4.015, 0.0, -2.007], [-6.022, 1.422, -2.007], [0.0, 0.0, -2.007], [-2.007, 1.422, -2.007], [-14.051, 2.833, 0.0], [-10.037, 2.833, 0.0], [-6.022, 2.833, 0.0], [-2.007, 2.833, 0.0], [-12.044, 4.245, 0.0], [-8.029, 4.245, 0.0], [-4.015, 4.245, 0.0], [0.0, 4.245, 0.0], [-12.044, 0.0, 2.007], [-14.051, 1.422, 2.007], [-8.029, 0.0, 2.007], [-10.037, 1.422, 2.007], [-4.015, 0.0, 2.007], [-6.022, 1.422, 2.007], [0.0, 0.0, 2.007], [-2.007, 1.422, 2.007], [-14.051, 2.833, 4.015], [-10.037, 2.833, 4.015], [-6.022, 2.833, 4.015], [-2.007, 2.833, 4.015], [-12.044, 4.245, 4.015], [-8.029, 4.245, 4.015], [-4.015, 4.245, 4.015], [0.0, 4.245, 4.015], [-12.044, 0.0, 6.022], [-14.051, 1.422, 6.022], [-8.029, 0.0, 6.022], [-10.037, 1.422, 6.022], [-4.015, 0.0, 6.022], [-6.022, 1.422, 6.022], [0.0, 0.0, 6.022], [-2.007, 1.422, 6.022], [-16.061, 4.198, 8.001], [-8.032, 4.244, 8.027], [-12.046, 4.235, 8.029], [-4.017, 4.235, 8.029], [-6.019, 2.835, 8.033], [-10.044, 2.835, 8.033], [-14.045, 2.81, 8.037], [-2.018, 2.81, 8.037], [-8.033, 5.761, 9.943], [-16.061, 5.612, 9.973], [-12.048, 5.662, 10.014], [-4.016, 5.663, 10.013], [-14.064, 1.358, 10.046], [-2.0, 1.357, 10.045], [-10.052, 1.454, 10.084], [-6.012, 1.454, 10.084], [-16.061, 4.075, 11.91], [-8.032, 4.434, 11.956], [-12.096, 4.161, 11.979], [-3.969, 4.162, 11.978], [-6.083, 2.936, 12.051], [-9.984, 2.936, 12.051], [-2.0, 2.673, 12.092], [-14.065, 2.671, 12.095], [-16.062, 5.007, 14.078], [-8.031, 5.512, 14.158], [-12.216, 5.01, 14.211], [-3.832, 5.01, 14.211], [-1.883, 1.418, 14.258], [-14.184, 1.416, 14.26], [-6.269, 2.234, 14.371], [-9.791, 2.239, 14.373], [-8.031, 3.421, 16.279], [-1.613, 3.437, 16.301], [-14.446, 3.435, 16.303], [-16.061, 0.662, 16.34], [-4.803, 3.443, 16.352], [-11.257, 3.441, 16.355], [-6.388, 0.549, 16.362], [-9.676, 0.548, 16.362], [-12.843, 0.602, 16.432], [-3.22, 0.605, 16.433], [-8.03, 1.528, 17.947], [-16.059, 2.514, 17.97], [-6.426, 4.348, 17.973], [-9.633, 4.348, 17.974], [-14.462, 5.322, 17.98], [-16.058, 4.395, 17.977], [-1.598, 5.323, 17.979], [-6.427, 2.464, 17.979], [-9.634, 2.462, 17.98], [-3.201, 2.498, 17.99], [-12.859, 2.495, 17.992], [-4.827, 1.551, 17.991], [-11.233, 1.548, 17.993], [-8.031, 5.289, 17.987], [-14.457, 1.574, 17.998], [-1.601, 1.576, 17.996], [-12.858, 4.375, 18.009], [-3.2, 4.377, 18.007], [-4.816, 5.3, 18.016], [-11.245, 5.298, 18.018], [-1.6, 3.444, 19.702], [-16.058, 0.609, 19.701], [-4.82, 3.426, 19.705], [-3.206, 0.603, 19.708], [-8.03, 3.415, 19.698], [-6.43, 0.589, 19.701], [-11.24, 3.424, 19.708], [-9.631, 0.587, 19.703], [-14.458, 3.442, 19.704], [-12.852, 0.6, 19.71], [-16.055, 4.388, 21.421], [-14.451, 1.55, 21.422], [-3.209, 4.384, 21.419], [-1.601, 1.553, 21.419], [-6.424, 4.377, 21.415], [-4.817, 1.546, 21.416], [-9.633, 4.374, 21.418], [-8.029, 1.541, 21.417], [-12.844, 4.38, 21.424], [-11.238, 1.541, 21.421], [-16.056, 2.487, 21.419], [-14.452, 5.319, 21.421], [-3.208, 2.487, 21.418], [-1.602, 5.322, 21.419], [-6.424, 2.477, 21.418], [-4.816, 5.316, 21.418], [-9.633, 2.475, 21.421], [-8.029, 5.308, 21.419], [-12.846, 2.482, 21.422], [-11.24, 5.311, 21.422], [-1.602, 3.438, 23.135], [-16.054, 0.603, 23.136], [-4.817, 3.435, 23.134], [-3.21, 0.604, 23.133], [-8.03, 3.428, 23.135], [-6.424, 0.598, 23.134], [-11.24, 3.426, 23.141], [-9.635, 0.592, 23.139], [-14.449, 3.432, 23.139], [-12.844, 0.596, 23.141], [-16.051, 4.383, 24.853], [-14.445, 1.546, 24.858], [-3.208, 4.391, 24.846], [-1.6, 1.555, 24.847], [-6.422, 4.384, 24.85], [-4.815, 1.556, 24.846], [-9.635, 4.373, 24.857], [-8.028, 1.544, 24.854], [-12.841, 4.375, 24.861], [-11.239, 1.541, 24.861], [-16.053, 2.486, 24.852], [-14.446, 5.314, 24.856], [-3.208, 2.492, 24.847], [-1.602, 5.324, 24.849], [-6.421, 2.485, 24.85], [-4.815, 5.324, 24.849], [-9.635, 2.476, 24.856], [-8.027, 5.314, 24.854], [-12.842, 2.476, 24.86], [-11.24, 5.307, 24.859], [-1.606, 3.446, 26.556], [-16.049, 0.601, 26.563], [-4.813, 3.449, 26.561], [-3.213, 0.62, 26.559], [-8.027, 3.429, 26.564], [-6.416, 0.607, 26.564], [-11.243, 3.418, 26.584], [-9.64, 0.583, 26.572], [-14.442, 3.428, 26.575], [-12.841, 0.584, 26.586]]}, "structure_relaxed_in_r2scan": {"lattice_angstrom": [[0.0, 5.667, 0.0], [-16.059, 0.0, 0.0], [3.006, -2.667, 46.223]], "species": ["B", "B", "B", "B", "B", "B", "B", "B", "B", "B", "B", "B", "B", "B", "B", "B", "B", "B", "B", "B", "Hf", "Hf", "Hf", "Hf", "Hf", "Hf", "Hf", "Hf", "Hf", "Hf", "As", "As", "As", "As", "As", "Ga", "Ga", "Ga", "Al", "Al", "Al", "As", "Al", "As", "As", "As", "As", "As", "As", "As", "Ga", "Ga", "Ga", "Ga", "Al", "Al", "Al", "Al", "As", "As", "As", "As", "Ga", "As", "Ga", "As", "Ga", "As", "Ga", "As", "Al", "Al", "Al", "Al", "As", "As", "As", "As", "Ga", "As", "Ga", "As", "Ga", "As", "Ga", "As", "Al", "Al", "Al", "Al", "As", "As", "As", "As", "Ga", "As", "Ga", "As", "Ga", "As", "Ga", "As", "Al", "Al", "Al", "Al", "As", "As", "As", "As", "Ga", "As", "Ga", "As", "Ga", "As", "Ga", "As", "As", "As", "As", "As", "Al", "Al", "Al", "Al", "Ga", "Ga", "Ga", "Ga", "As", "As", "As", "As", "As", "As", "As", "As", "Al", "Al", "Al", "Al", "Ga", "Ga", "Ga", "Ga", "As", "As", "As", "As", "Hf", "Hf", "Hf", "Hf", "Hf", "Hf", "Hf", "Hf", "Hf", "Hf", "B", "B", "B", "B", "B", "B", "B", "B", "B", "B", "B", "B", "B", "B", "B", "B", "B", "B", "B", "B", "Hf", "Hf", "Hf", "Hf", "Hf", "Hf", "Hf", "Hf", "Hf", "Hf", "B", "B", "B", "B", "B", "B", "B", "B", "B", "B", "B", "B", "B", "B", "B", "B", "B", "B", "B", "B", "Hf", "Hf", "Hf", "Hf", "Hf", "Hf", "Hf", "Hf", "Hf", "Hf", "B", "B", "B", "B", "B", "B", "B", "B", "B", "B", "B", "B", "B", "B", "B", "B", "B", "B", "B", "B", "Hf", "Hf", "Hf", "Hf", "Hf", "Hf", "Hf", "Hf", "Hf", "Hf"], "cartesian_positions_angstrom": [[-3.01, 5.142, -17.984], [-4.613, 4.231, -17.99], [-12.642, 5.106, -17.952], [-11.046, 4.182, -17.958], [-11.034, 2.304, -17.966], [-6.221, 1.424, -17.964], [-9.423, 1.388, -17.974], [-3.001, 1.391, -17.969], [-4.618, 2.35, -17.972], [-9.407, 5.162, -17.953], [-15.856, 5.111, -17.946], [-1.398, 2.306, -17.948], [-12.645, 1.358, -17.937], [-7.816, 4.246, -17.939], [-1.394, 4.184, -17.942], [-6.225, 5.181, -17.945], [-14.245, 2.293, -17.926], [-7.812, 2.35, -17.922], [-14.249, 4.167, -17.926], [-15.852, 1.355, -17.919], [-4.602, 0.456, -16.39], [-11.008, 0.398, -16.387], [-1.447, 0.397, -16.345], [-14.239, 0.366, -16.307], [-9.446, 3.271, -16.306], [-3.016, 3.299, -16.308], [-6.19, 3.307, -16.263], [-12.629, 3.236, -16.235], [-7.802, 0.483, -16.254], [-15.856, 3.228, -16.232], [-7.965, 4.344, -14.415], [-1.614, 2.117, -14.314], [-10.366, 1.744, -14.278], [-5.846, 1.445, -14.277], [-14.173, 1.945, -14.178], [-4.016, 4.938, -14.158], [-12.372, 5.466, -14.127], [-15.973, 5.506, -14.101], [-5.965, 2.626, -12.131], [-10.164, 2.802, -12.094], [-1.933, 2.9, -12.039], [-8.019, 3.98, -12.017], [-14.094, 2.951, -11.968], [-12.09, 4.341, -11.982], [-4.032, 4.133, -11.913], [-16.056, 4.403, -11.925], [-10.052, 1.402, -10.072], [-2.01, 1.439, -10.05], [-6.019, 1.349, -10.05], [-14.05, 1.478, -10.003], [-8.037, 5.636, -10.113], [-4.002, 5.649, -9.998], [-12.069, 5.704, -9.971], [-16.051, 5.752, -9.93], [-6.034, 2.812, -8.058], [-10.026, 2.817, -8.051], [-2.015, 2.836, -8.032], [-14.048, 2.866, -8.002], [-8.034, 4.241, -8.064], [-4.022, 4.229, -8.007], [-12.031, 4.244, -8.009], [-0.006, 4.251, -8.002], [-12.044, 0.0, -6.022], [-14.051, 1.422, -6.022], [-8.029, 0.0, -6.022], [-10.037, 1.422, -6.022], [-4.015, 0.0, -6.022], [-6.022, 1.422, -6.022], [0.0, 0.0, -6.022], [-2.007, 1.422, -6.022], [-14.051, 2.833, -4.015], [-10.037, 2.833, -4.015], [-6.022, 2.833, -4.015], [-2.007, 2.833, -4.015], [-12.044, 4.245, -4.015], [-8.029, 4.245, -4.015], [-4.015, 4.245, -4.015], [0.0, 4.245, -4.015], [-12.044, 0.0, -2.007], [-14.051, 1.422, -2.007], [-8.029, 0.0, -2.007], [-10.037, 1.422, -2.007], [-4.015, 0.0, -2.007], [-6.022, 1.422, -2.007], [0.0, 0.0, -2.007], [-2.007, 1.422, -2.007], [-14.051, 2.833, 0.0], [-10.037, 2.833, 0.0], [-6.022, 2.833, 0.0], [-2.007, 2.833, 0.0], [-12.044, 4.245, 0.0], [-8.029, 4.245, 0.0], [-4.015, 4.245, 0.0], [0.0, 4.245, 0.0], [-12.044, 0.0, 2.007], [-14.051, 1.422, 2.007], [-8.029, 0.0, 2.007], [-10.037, 1.422, 2.007], [-4.015, 0.0, 2.007], [-6.022, 1.422, 2.007], [0.0, 0.0, 2.007], [-2.007, 1.422, 2.007], [-14.051, 2.833, 4.015], [-10.037, 2.833, 4.015], [-6.022, 2.833, 4.015], [-2.007, 2.833, 4.015], [-12.044, 4.245, 4.015], [-8.029, 4.245, 4.015], [-4.015, 4.245, 4.015], [0.0, 4.245, 4.015], [-12.044, 0.0, 6.022], [-14.051, 1.422, 6.022], [-8.029, 0.0, 6.022], [-10.037, 1.422, 6.022], [-4.015, 0.0, 6.022], [-6.022, 1.422, 6.022], [0.0, 0.0, 6.022], [-2.007, 1.422, 6.022], [-16.059, 4.209, 7.992], [-8.03, 4.258, 8.022], [-12.045, 4.25, 8.022], [-4.015, 4.25, 8.022], [-6.018, 2.845, 8.037], [-10.042, 2.845, 8.037], [-14.045, 2.818, 8.045], [-2.015, 2.818, 8.044], [-8.03, 5.77, 9.952], [-16.06, 5.614, 9.98], [-12.047, 5.681, 10.016], [-4.014, 5.681, 10.015], [-14.069, 1.37, 10.043], [-1.992, 1.37, 10.042], [-10.048, 1.473, 10.077], [-6.013, 1.473, 10.076], [-16.06, 4.086, 11.899], [-8.03, 4.466, 11.973], [-12.099, 4.174, 11.949], [-3.962, 4.174, 11.948], [-6.081, 2.97, 12.055], [-9.979, 2.97, 12.055], [-2.003, 2.692, 12.108], [-14.058, 2.691, 12.109], [-16.064, 5.05, 14.061], [-8.028, 5.645, 14.139], [-12.225, 4.987, 14.199], [-3.826, 4.982, 14.2], [-1.895, 1.449, 14.263], [-14.166, 1.446, 14.263], [-6.272, 2.21, 14.349], [-9.788, 2.205, 14.348], [-8.029, 3.396, 16.3], [-1.62, 3.439, 16.313], [-14.436, 3.438, 16.312], [-16.057, 0.651, 16.333], [-4.824, 3.436, 16.359], [-11.234, 3.435, 16.357], [-6.386, 0.539, 16.374], [-9.671, 0.539, 16.374], [-12.84, 0.586, 16.417], [-3.216, 0.584, 16.417], [-8.029, 1.512, 17.97], [-16.057, 2.516, 17.968], [-6.428, 4.337, 17.991], [-9.63, 4.336, 17.992], [-14.46, 5.326, 17.988], [-16.058, 4.399, 17.988], [-1.596, 5.327, 17.987], [-6.428, 2.455, 17.997], [-9.63, 2.454, 17.998], [-3.202, 2.498, 17.991], [-12.853, 2.498, 17.992], [-4.824, 1.536, 18.009], [-11.234, 1.535, 18.009], [-8.028, 5.271, 18.0], [-14.456, 1.574, 17.997], [-1.6, 1.575, 17.996], [-12.853, 4.374, 18.016], [-3.203, 4.376, 18.016], [-4.814, 5.29, 18.024], [-11.243, 5.289, 18.024], [-1.599, 3.44, 19.705], [-16.056, 0.611, 19.702], [-4.818, 3.42, 19.712], [-3.208, 0.598, 19.714], [-8.029, 3.407, 19.704], [-6.425, 0.581, 19.708], [-11.238, 3.418, 19.713], [-9.634, 0.58, 19.709], [-14.456, 3.438, 19.706], [-12.848, 0.596, 19.715], [-16.057, 4.385, 21.422], [-14.45, 1.547, 21.426], [-3.208, 4.38, 21.426], [-1.604, 1.549, 21.424], [-6.426, 4.371, 21.424], [-4.819, 1.54, 21.426], [-9.633, 4.367, 21.425], [-8.029, 1.532, 21.423], [-12.847, 4.376, 21.426], [-11.239, 1.536, 21.427], [-16.056, 2.487, 21.419], [-14.452, 5.316, 21.423], [-3.208, 2.484, 21.422], [-1.602, 5.319, 21.423], [-6.423, 2.472, 21.423], [-4.816, 5.314, 21.426], [-9.635, 2.47, 21.424], [-8.029, 5.304, 21.428], [-12.848, 2.479, 21.425], [-11.241, 5.309, 21.428], [-1.604, 3.435, 23.132], [-16.055, 0.599, 23.132], [-4.819, 3.43, 23.134], [-3.209, 0.602, 23.13], [-8.029, 3.421, 23.135], [-6.424, 0.593, 23.134], [-11.238, 3.42, 23.137], [-9.637, 0.588, 23.137], [-14.45, 3.431, 23.134], [-12.845, 0.591, 23.134], [-16.052, 4.38, 24.839], [-14.447, 1.541, 24.844], [-3.213, 4.385, 24.837], [-1.606, 1.55, 24.84], [-6.424, 4.377, 24.842], [-4.817, 1.552, 24.844], [-9.637, 4.367, 24.845], [-8.03, 1.538, 24.848], [-12.844, 4.369, 24.851], [-11.239, 1.535, 24.853], [-16.056, 2.486, 24.839], [-14.449, 5.312, 24.844], [-3.213, 2.49, 24.839], [-1.605, 5.323, 24.841], [-6.42, 2.483, 24.844], [-4.816, 5.318, 24.844], [-9.635, 2.473, 24.845], [-8.03, 5.308, 24.848], [-12.845, 2.472, 24.847], [-11.24, 5.302, 24.852], [-1.608, 3.445, 26.545], [-16.053, 0.599, 26.55], [-4.817, 3.445, 26.557], [-3.213, 0.615, 26.555], [-8.028, 3.422, 26.554], [-6.421, 0.599, 26.563], [-11.239, 3.409, 26.573], [-9.642, 0.576, 26.568], [-14.445, 3.423, 26.558], [-12.843, 0.58, 26.577]]}}, {"contact_face": "(10-10)", "contact_strains_percent": [4.5, -0.2], "area_angstrom2": 68.3, "formula": "Al15As38B60Ga18Hf36", "electron_barrier_eV": 0.7, "hole_barrier_eV": 1.04, "interface_energy_J_per_m2": 1.85, "rough_electron_barriers_at_the_semiconductors_upper_and_lower_faces_from_the_field_in_its_middle_eV": [0.6, 0.79], "k_mesh": [4, 4, 1], "largest_force_eV_per_angstrom": 0.09, "relaxation_settled": true, "thickest_mixed_layer_angstrom": 0.0, "contact_atoms": 96, "contact_atoms_over_3.6_angstrom_from_the_semiconductors": 67, "structure_from_the_learned_potential": {"lattice_angstrom": [[4.015, 5.667, 0.0], [-8.029, 5.667, 0.0], [1.937, 0.688, 39.194]], "species": ["Hf", "Hf", "Hf", "Hf", "Hf", "Hf", "B", "B", "B", "B", "B", "B", "B", "B", "B", "B", "B", "B", "Hf", "Hf", "Hf", "Hf", "Hf", "Hf", "As", "As", "As", "As", "As", "As", "Ga", "Ga", "Ga", "Al", "Al", "Al", "As", "As", "As", "Ga", "As", "Ga", "As", "Ga", "As", "Al", "Al", "Al", "As", "As", "As", "Ga", "As", "Ga", "As", "Ga", "As", "Al", "Al", "Al", "As", "As", "As", "Ga", "As", "Ga", "As", "Ga", "As", "Al", "Al", "Al", "As", "As", "As", "Ga", "As", "Ga", "As", "Ga", "As", "As", "As", "As", "Al", "Al", "Al", "Ga", "Ga", "As", "Ga", "As", "As", "As", "As", "Hf", "Hf", "Hf", "Hf", "Hf", "Hf", "B", "B", "B", "B", "B", "B", "B", "B", "B", "B", "B", "B", "Hf", "Hf", "Hf", "Hf", "Hf", "Hf", "B", "B", "B", "B", "B", "B", "B", "B", "B", "B", "B", "B", "Hf", "Hf", "Hf", "Hf", "Hf", "Hf", "B", "B", "B", "B", "B", "B", "B", "B", "B", "B", "B", "B", "Hf", "Hf", "Hf", "Hf", "Hf", "Hf", "B", "B", "B", "B", "B", "B", "B", "B", "B", "B", "B", "B"], "cartesian_positions_angstrom": [[1.534, 5.475, -15.714], [-3.828, 9.234, -15.707], [-0.474, 2.63, -15.706], [-3.146, 4.532, -15.707], [-5.826, 6.42, -15.704], [-1.147, 7.354, -15.703], [3.87, 5.941, -14.812], [1.212, 7.832, -14.812], [-3.482, 6.878, -14.804], [-0.81, 5.004, -14.808], [1.862, 3.096, -14.8], [-1.486, 9.72, -14.792], [-2.825, 10.652, -13.968], [0.52, 4.068, -13.963], [-0.151, 8.802, -13.945], [2.548, 6.878, -13.899], [-2.126, 5.914, -13.882], [-4.827, 7.836, -13.876], [2.845, 4.516, -13.08], [-4.511, 5.516, -13.034], [-1.79, 3.537, -13.039], [0.214, 6.459, -13.022], [-2.462, 8.211, -12.976], [0.908, 1.678, -12.965], [-2.935, 10.517, -11.795], [-4.074, 3.224, -11.783], [0.521, 4.074, -11.768], [-2.142, 7.043, -10.277], [2.092, 7.224, -10.205], [-5.931, 7.286, -10.129], [0.032, 5.864, -9.821], [-4.089, 5.68, -9.801], [-7.948, 5.95, -9.678], [-2.038, 8.39, -8.116], [-2.001, 2.802, -8.069], [-5.993, 8.548, -8.024], [-0.006, 4.246, -8.025], [-3.967, 9.892, -7.988], [-4.052, 4.131, -7.982], [-4.015, 5.667, -6.022], [-2.007, 7.089, -6.022], [4.015, 5.667, -6.022], [-6.022, 7.089, -6.022], [0.0, 5.667, -6.022], [-2.007, 1.422, -6.022], [-2.007, 8.5, -4.015], [2.007, 2.833, -4.015], [-2.007, 2.833, -4.015], [-4.015, 4.245, -4.015], [-4.015, 9.911, -4.015], [0.0, 4.245, -4.015], [-4.015, 5.667, -2.007], [-2.007, 7.089, -2.007], [4.015, 5.667, -2.007], [-6.022, 7.089, -2.007], [0.0, 5.667, -2.007], [-2.007, 1.422, -2.007], [-2.007, 8.5, 0.0], [-6.022, 8.5, 0.0], [-2.007, 2.833, 0.0], [-4.015, 4.245, 0.0], [-4.015, 9.911, 0.0], [0.0, 4.245, 0.0], [-4.015, 5.667, 2.007], [-2.007, 7.089, 2.007], [4.015, 5.667, 2.007], [-6.022, 7.089, 2.007], [0.0, 5.667, 2.007], [-2.007, 1.422, 2.007], [-2.007, 8.5, 4.015], [-6.022, 8.5, 4.015], [-2.007, 2.833, 4.015], [-4.015, 4.245, 4.015], [-4.015, 9.911, 4.015], [0.0, 4.245, 4.015], [-4.015, 5.667, 6.022], [-2.007, 7.089, 6.022], [4.015, 5.667, 6.022], [-6.022, 7.089, 6.022], [0.0, 5.667, 6.022], [-2.007, 1.422, 6.022], [-4.011, 9.817, 7.958], [-4.009, 4.252, 8.006], [-0.042, 4.248, 8.016], [-6.103, 8.514, 8.009], [-1.997, 2.788, 8.109], [-1.949, 8.439, 8.112], [-4.012, 6.114, 9.582], [-4.015, 11.464, 9.693], [1.92, 7.012, 10.177], [0.145, 5.225, 10.253], [-6.168, 7.29, 10.17], [-1.894, 7.191, 10.283], [-4.246, 9.541, 11.443], [-3.558, 4.53, 11.458], [-3.861, 7.105, 12.589], [1.394, 3.33, 12.59], [-1.191, 5.237, 12.65], [3.43, 6.249, 12.656], [0.83, 7.935, 12.663], [-1.89, 9.898, 12.694], [-0.893, 2.867, 13.543], [-6.24, 6.611, 13.541], [1.148, 5.681, 13.579], [-1.534, 7.58, 13.58], [-4.248, 9.492, 13.596], [-3.552, 4.742, 13.605], [-4.906, 5.684, 14.438], [-2.891, 8.511, 14.444], [-2.223, 3.787, 14.441], [2.455, 4.745, 14.444], [0.464, 1.914, 14.445], [-0.215, 6.619, 14.474], [-5.24, 8.041, 15.326], [-2.552, 6.163, 15.347], [-3.225, 10.889, 15.347], [0.12, 4.265, 15.351], [-0.546, 8.982, 15.355], [2.135, 7.105, 15.362], [-0.212, 6.625, 16.281], [-2.221, 3.799, 16.265], [-2.899, 8.519, 16.263], [-4.892, 5.685, 16.261], [2.464, 4.734, 16.264], [0.46, 1.911, 16.27], [-1.553, 7.573, 17.173], [-3.558, 4.741, 17.168], [-4.231, 9.46, 17.165], [-6.232, 6.631, 17.166], [1.126, 5.681, 17.173], [-0.88, 2.854, 17.171], [-3.893, 7.102, 18.064], [-1.886, 9.936, 18.066], [1.462, 3.323, 18.067], [3.47, 6.157, 18.066], [-1.217, 5.212, 18.07], [0.792, 8.047, 18.069], [-1.552, 7.574, 18.966], [-3.558, 4.74, 18.966], [-4.227, 9.461, 18.964], [-6.232, 6.629, 18.964], [1.128, 5.683, 18.966], [-0.881, 2.852, 18.966], [-2.889, 8.517, 19.872], [-4.895, 5.684, 19.874], [2.465, 4.739, 19.873], [0.458, 1.907, 19.872], [-0.211, 6.629, 19.873], [-2.22, 3.796, 19.875], [-5.229, 8.046, 20.77], [-3.223, 10.878, 20.767], [0.123, 4.269, 20.768], [2.132, 7.103, 20.77], [-2.554, 6.157, 20.77], [-0.546, 8.991, 20.771], [-2.888, 8.516, 21.667], [-4.895, 5.683, 21.672], [2.465, 4.739, 21.669], [0.46, 1.908, 21.666], [-0.21, 6.628, 21.667], [-2.219, 3.797, 21.673], [-4.231, 9.461, 22.572], [-6.229, 6.627, 22.57], [1.13, 5.684, 22.572], [-0.881, 2.856, 22.571], [-1.548, 7.571, 22.568], [-3.559, 4.74, 22.58]]}, "structure_relaxed_in_r2scan": {"lattice_angstrom": [[4.015, 5.667, 0.0], [-8.029, 5.667, 0.0], [1.909, 0.696, 39.228]], "species": ["Hf", "Hf", "Hf", "Hf", "Hf", "Hf", "B", "B", "B", "B", "B", "B", "B", "B", "B", "B", "B", "B", "Hf", "Hf", "Hf", "Hf", "Hf", "Hf", "As", "As", "As", "As", "As", "As", "Ga", "Ga", "Ga", "Al", "Al", "Al", "As", "As", "As", "Ga", "As", "Ga", "As", "Ga", "As", "Al", "Al", "Al", "As", "As", "As", "Ga", "As", "Ga", "As", "Ga", "As", "Al", "Al", "Al", "As", "As", "As", "Ga", "As", "Ga", "As", "Ga", "As", "Al", "Al", "Al", "As", "As", "As", "Ga", "As", "Ga", "As", "Ga", "As", "As", "As", "As", "Al", "Al", "Al", "Ga", "Ga", "As", "Ga", "As", "As", "As", "As", "Hf", "Hf", "Hf", "Hf", "Hf", "Hf", "B", "B", "B", "B", "B", "B", "B", "B", "B", "B", "B", "B", "Hf", "Hf", "Hf", "Hf", "Hf", "Hf", "B", "B", "B", "B", "B", "B", "B", "B", "B", "B", "B", "B", "Hf", "Hf", "Hf", "Hf", "Hf", "Hf", "B", "B", "B", "B", "B", "B", "B", "B", "B", "B", "B", "B", "Hf", "Hf", "Hf", "Hf", "Hf", "Hf", "B", "B", "B", "B", "B", "B", "B", "B", "B", "B", "B", "B"], "cartesian_positions_angstrom": [[1.559, 5.462, -15.728], [-3.803, 9.227, -15.71], [-0.439, 2.627, -15.716], [-3.12, 4.522, -15.708], [-5.79, 6.415, -15.708], [-1.116, 7.343, -15.714], [3.907, 5.937, -14.829], [1.243, 7.827, -14.833], [-3.442, 6.884, -14.811], [-0.772, 4.988, -14.828], [1.893, 3.086, -14.82], [-1.448, 9.704, -14.822], [-2.788, 10.639, -13.983], [0.558, 4.061, -13.998], [-0.12, 8.782, -13.974], [2.582, 6.871, -13.899], [-2.096, 5.908, -13.884], [-4.801, 7.823, -13.875], [2.88, 4.524, -13.099], [-4.466, 5.492, -13.03], [-1.757, 3.531, -13.048], [0.254, 6.43, -13.053], [-2.422, 8.234, -12.996], [0.938, 1.674, -12.974], [-2.906, 10.557, -11.802], [-4.05, 3.184, -11.814], [0.564, 4.078, -11.776], [-2.197, 7.062, -10.276], [2.057, 7.239, -10.162], [-6.01, 7.267, -10.064], [-0.024, 5.909, -9.848], [-4.15, 5.648, -9.907], [-8.01, 5.965, -9.641], [-2.063, 8.394, -8.124], [-2.036, 2.817, -8.057], [-6.041, 8.556, -8.009], [-0.042, 4.277, -8.02], [-4.002, 9.879, -7.975], [-4.079, 4.164, -7.992], [-4.015, 5.667, -6.022], [-2.007, 7.089, -6.022], [4.015, 5.667, -6.022], [-6.022, 7.089, -6.022], [0.0, 5.667, -6.022], [-2.007, 1.422, -6.022], [-2.007, 8.5, -4.015], [2.007, 2.833, -4.015], [-2.007, 2.833, -4.015], [-4.015, 4.245, -4.015], [-4.015, 9.911, -4.015], [0.0, 4.245, -4.015], [-4.015, 5.667, -2.007], [-2.007, 7.089, -2.007], [4.015, 5.667, -2.007], [-6.022, 7.089, -2.007], [0.0, 5.667, -2.007], [-2.007, 1.422, -2.007], [-2.007, 8.5, 0.0], [-6.022, 8.5, 0.0], [-2.007, 2.833, 0.0], [-4.015, 4.245, 0.0], [-4.015, 9.911, 0.0], [0.0, 4.245, 0.0], [-4.015, 5.667, 2.007], [-2.007, 7.089, 2.007], [4.015, 5.667, 2.007], [-6.022, 7.089, 2.007], [0.0, 5.667, 2.007], [-2.007, 1.422, 2.007], [-2.007, 8.5, 4.015], [-6.022, 8.5, 4.015], [-2.007, 2.833, 4.015], [-4.015, 4.245, 4.015], [-4.015, 9.911, 4.015], [0.0, 4.245, 4.015], [-4.015, 5.667, 6.022], [-2.007, 7.089, 6.022], [4.015, 5.667, 6.022], [-6.022, 7.089, 6.022], [0.0, 5.667, 6.022], [-2.007, 1.422, 6.022], [-4.036, 9.829, 7.953], [-4.054, 4.263, 8.011], [-0.069, 4.25, 7.984], [-6.132, 8.52, 8.004], [-2.03, 2.8, 8.113], [-1.983, 8.438, 8.107], [-4.09, 6.119, 9.616], [-4.07, 11.47, 9.697], [1.889, 7.033, 10.174], [0.103, 5.25, 10.216], [-6.252, 7.328, 10.156], [-1.939, 7.167, 10.222], [-4.219, 9.52, 11.447], [-3.563, 4.514, 11.468], [-3.827, 7.087, 12.611], [1.417, 3.314, 12.599], [-1.176, 5.228, 12.67], [3.462, 6.216, 12.677], [0.875, 7.94, 12.693], [-1.869, 9.887, 12.728], [-0.871, 2.856, 13.55], [-6.212, 6.6, 13.528], [1.163, 5.665, 13.57], [-1.51, 7.564, 13.568], [-4.232, 9.482, 13.606], [-3.529, 4.728, 13.62], [-4.884, 5.676, 14.458], [-2.875, 8.5, 14.458], [-2.199, 3.782, 14.457], [2.472, 4.738, 14.456], [0.483, 1.908, 14.448], [-0.191, 6.614, 14.48], [-5.225, 8.03, 15.334], [-2.528, 6.155, 15.352], [-3.208, 10.882, 15.355], [0.135, 4.261, 15.347], [-0.536, 8.972, 15.364], [2.151, 7.092, 15.366], [-0.193, 6.617, 16.286], [-2.206, 3.792, 16.273], [-2.886, 8.513, 16.272], [-4.873, 5.676, 16.27], [2.482, 4.726, 16.27], [0.475, 1.901, 16.271], [-1.538, 7.565, 17.186], [-3.543, 4.734, 17.182], [-4.219, 9.453, 17.179], [-6.217, 6.628, 17.178], [1.14, 5.676, 17.183], [-0.868, 2.848, 17.181], [-3.879, 7.095, 18.066], [-1.874, 9.929, 18.072], [1.472, 3.316, 18.068], [3.482, 6.153, 18.068], [-1.204, 5.207, 18.074], [0.805, 8.039, 18.071], [-1.541, 7.568, 18.98], [-3.547, 4.736, 18.977], [-4.216, 9.458, 18.974], [-6.222, 6.624, 18.976], [1.139, 5.677, 18.978], [-0.868, 2.847, 18.979], [-2.876, 8.514, 19.885], [-4.886, 5.68, 19.889], [2.475, 4.734, 19.885], [0.469, 1.901, 19.886], [-0.204, 6.622, 19.889], [-2.209, 3.792, 19.89], [-5.217, 8.038, 20.798], [-3.212, 10.873, 20.792], [0.131, 4.262, 20.794], [2.144, 7.097, 20.797], [-2.541, 6.155, 20.797], [-0.539, 8.982, 20.8], [-2.881, 8.51, 21.679], [-4.886, 5.681, 21.687], [2.474, 4.734, 21.677], [0.471, 1.904, 21.681], [-0.202, 6.628, 21.685], [-2.21, 3.792, 21.684], [-4.219, 9.456, 22.589], [-6.219, 6.622, 22.59], [1.135, 5.678, 22.59], [-0.872, 2.852, 22.589], [-1.544, 7.566, 22.595], [-3.549, 4.738, 22.6]]}}, {"contact_face": "(0001)", "contact_strains_percent": [1.7, -4.5], "area_angstrom2": 91.0, "formula": "Al28As62B88Ga32Hf55", "electron_barrier_eV": 0.69, "hole_barrier_eV": 1.05, "interface_energy_J_per_m2": 1.94, "rough_electron_barriers_at_the_semiconductors_upper_and_lower_faces_from_the_field_in_its_middle_eV": [0.75, 0.63], "k_mesh": [4, 2, 1], "largest_force_eV_per_angstrom": 0.104, "relaxation_settled": true, "thickest_mixed_layer_angstrom": 0.0, "contact_atoms": 143, "contact_atoms_over_3.6_angstrom_from_the_semiconductors": 121, "structure_from_the_learned_potential": {"lattice_angstrom": [[8.029, 0.0, 0.0], [0.0, 11.333, 0.0], [-1.333, 2.603, 46.809]], "species": ["B", "B", "B", "B", "B", "B", "B", "B", "B", "B", "B", "B", "B", "B", "B", "B", "B", "B", "B", "B", "B", "B", "Hf", "Hf", "Hf", "Hf", "Hf", "Hf", "Hf", "Hf", "Hf", "Hf", "Hf", "As", "As", "As", "As", "Ga", "As", "Ga", "Ga", "Ga", "Al", "Al", "Al", "Al", "As", "As", "As", "As", "As", "As", "As", "Ga", "Ga", "As", "Ga", "Ga", "Al", "Al", "Al", "Al", "As", "As", "As", "As", "Ga", "As", "Ga", "As", "Ga", "As", "Ga", "As", "Al", "Al", "Al", "Al", "As", "As", "As", "As", "Ga", "As", "Ga", "As", "Ga", "As", "Ga", "As", "Al", "Al", "Al", "Al", "As", "As", "As", "As", "Ga", "As", "Ga", "As", "Ga", "As", "Ga", "As", "Al", "Al", "Al", "Al", "As", "As", "As", "As", "Ga", "As", "Ga", "As", "Ga", "As", "Ga", "As", "As", "As", "As", "As", "Al", "Al", "Al", "Al", "Ga", "Ga", "Ga", "Ga", "As", "As", "As", "As", "As", "As", "As", "Al", "As", "Al", "Al", "Al", "Ga", "Ga", "Ga", "Ga", "As", "As", "As", "As", "As", "Hf", "Hf", "Hf", "Hf", "Hf", "Hf", "Hf", "Hf", "Hf", "Hf", "Hf", "B", "B", "B", "B", "B", "B", "B", "B", "B", "B", "B", "B", "B", "B", "B", "B", "B", "B", "B", "B", "B", "B", "Hf", "Hf", "Hf", "Hf", "Hf", "Hf", "Hf", "Hf", "Hf", "Hf", "Hf", "B", "B", "B", "B", "B", "B", "B", "B", "B", "B", "B", "B", "B", "B", "B", "B", "B", "B", "B", "B", "B", "B", "Hf", "Hf", "Hf", "Hf", "Hf", "Hf", "Hf", "Hf", "Hf", "Hf", "Hf", "B", "B", "B", "B", "B", "B", "B", "B", "B", "B", "B", "B", "B", "B", "B", "B", "B", "B", "B", "B", "B", "B", "Hf", "Hf", "Hf", "Hf", "Hf", "Hf", "Hf", "Hf", "Hf", "Hf", "Hf"], "cartesian_positions_angstrom": [[1.992, 5.732, -18.238], [7.102, 4.705, -18.218], [2.498, 4.029, -18.213], [5.415, 5.065, -18.216], [4.203, 3.68, -18.211], [0.287, 6.081, -18.212], [1.274, 2.642, -18.18], [7.596, 2.991, -18.188], [3.221, 7.145, -18.19], [4.92, 6.796, -18.185], [7.821, 7.803, -18.176], [4.691, 1.981, -18.166], [3.46, 0.604, -18.157], [6.386, 1.626, -18.161], [3.945, 10.221, -18.153], [0.539, 10.903, -18.149], [6.88, 11.246, -18.146], [1.028, 9.197, -18.152], [2.723, 8.849, -18.155], [1.762, 0.953, -18.148], [5.649, 9.856, -18.141], [6.128, 8.159, -18.151], [3.696, 5.396, -16.594], [0.78, 4.376, -16.554], [1.505, 7.396, -16.548], [5.178, 0.255, -16.489], [6.598, 6.395, -16.484], [2.991, 2.371, -16.449], [7.382, 9.496, -16.406], [5.913, 3.379, -16.436], [2.246, 10.613, -16.404], [4.402, 8.538, -16.385], [8.075, 1.3, -16.391], [2.1, 5.543, -14.509], [2.081, 8.749, -14.48], [6.18, 7.936, -14.41], [6.023, 1.649, -14.311], [4.443, 4.347, -14.265], [1.894, 1.41, -14.2], [7.528, 5.143, -14.198], [3.924, 11.002, -14.136], [0.016, 11.004, -14.132], [6.059, 8.603, -12.072], [1.928, 2.728, -12.082], [2.043, 8.715, -12.032], [6.024, 2.596, -11.975], [7.92, 4.131, -12.018], [4.038, 3.983, -11.933], [-0.007, 10.032, -11.904], [4.086, 10.034, -11.91], [2.001, 7.065, -10.187], [6.019, 7.082, -10.142], [1.998, 1.428, -10.006], [4.019, 5.66, -10.096], [8.009, 5.65, -10.077], [6.052, 1.369, -9.91], [4.021, 11.381, -9.903], [0.022, 11.348, -9.871], [2.012, 8.43, -8.075], [6.01, 8.461, -8.057], [2.011, 2.859, -8.017], [6.025, 2.88, -7.996], [4.012, 4.275, -8.054], [0.008, 4.272, -8.042], [3.999, 9.864, -8.007], [0.01, 9.836, -7.987], [8.029, 0.0, -6.022], [6.022, 7.089, -6.022], [8.029, 5.667, -6.022], [6.022, 1.422, -6.022], [4.015, 0.0, -6.022], [2.007, 7.089, -6.022], [4.015, 5.667, -6.022], [2.007, 1.422, -6.022], [6.022, 8.5, -4.015], [6.022, 2.833, -4.015], [2.007, 8.5, -4.015], [2.007, 2.833, -4.015], [8.029, 9.911, -4.015], [8.029, 4.245, -4.015], [4.015, 9.911, -4.015], [4.015, 4.245, -4.015], [8.029, 0.0, -2.007], [6.022, 7.089, -2.007], [8.029, 5.667, -2.007], [6.022, 1.422, -2.007], [4.015, 0.0, -2.007], [2.007, 7.089, -2.007], [4.015, 5.667, -2.007], [2.007, 1.422, -2.007], [6.022, 8.5, 0.0], [6.022, 2.833, 0.0], [2.007, 8.5, 0.0], [2.007, 2.833, 0.0], [8.029, 9.911, 0.0], [8.029, 4.245, 0.0], [4.015, 9.911, 0.0], [4.015, 4.245, 0.0], [8.029, 0.0, 2.007], [6.022, 7.089, 2.007], [8.029, 5.667, 2.007], [6.022, 1.422, 2.007], [4.015, 0.0, 2.007], [2.007, 7.089, 2.007], [4.015, 5.667, 2.007], [2.007, 1.422, 2.007], [6.022, 8.5, 4.015], [6.022, 2.833, 4.015], [2.007, 8.5, 4.015], [2.007, 2.833, 4.015], [8.029, 9.911, 4.015], [8.029, 4.245, 4.015], [4.015, 9.911, 4.015], [4.015, 4.245, 4.015], [8.029, 0.0, 6.022], [6.022, 7.089, 6.022], [8.029, 5.667, 6.022], [6.022, 1.422, 6.022], [4.015, 0.0, 6.022], [2.007, 7.089, 6.022], [4.015, 5.667, 6.022], [2.007, 1.422, 6.022], [8.029, 9.865, 7.991], [4.014, 9.886, 8.004], [0.01, 4.251, 8.04], [3.99, 4.25, 8.04], [6.015, 2.854, 8.028], [6.019, 8.481, 8.031], [1.996, 2.815, 8.042], [2.012, 8.471, 8.063], [4.009, 11.317, 9.969], [7.974, 11.266, 9.967], [3.98, 5.748, 9.987], [0.062, 5.714, 10.005], [6.022, 1.383, 10.016], [1.958, 1.337, 10.037], [6.037, 7.058, 10.046], [2.007, 7.192, 10.183], [4.043, 4.122, 11.817], [4.06, 9.909, 11.964], [0.054, 4.26, 11.972], [6.105, 2.842, 11.956], [7.879, 9.913, 12.003], [2.033, 2.756, 12.011], [5.962, 8.411, 12.064], [1.974, 8.594, 12.333], [4.307, 11.119, 14.081], [3.882, 4.525, 14.153], [7.86, 5.322, 14.148], [7.409, 10.996, 14.179], [2.169, 6.569, 14.279], [5.907, 7.262, 14.276], [2.528, 1.901, 14.298], [6.4, 2.218, 14.332], [1.879, 9.742, 14.591], [4.54, 5.975, 16.374], [5.311, 9.051, 16.389], [0.851, 1.808, 16.395], [3.867, 2.872, 16.417], [7.51, 6.967, 16.42], [1.623, 4.899, 16.418], [5.995, 0.71, 16.44], [6.76, 3.893, 16.43], [3.089, 11.132, 16.486], [2.376, 8.015, 16.536], [0.174, 10.056, 16.567], [2.121, 3.186, 18.119], [5.779, 7.315, 18.127], [6.264, 5.613, 18.122], [2.605, 1.501, 18.139], [5.044, 4.232, 18.13], [3.35, 4.57, 18.134], [7.219, 2.16, 18.138], [2.858, 6.266, 18.138], [0.421, 3.536, 18.133], [5.534, 2.513, 18.14], [1.16, 6.616, 18.147], [4.309, 1.141, 18.154], [3.592, 9.386, 18.158], [4.092, 7.67, 18.15], [7.962, 5.248, 18.146], [6.983, 8.679, 18.16], [1.383, 11.448, 18.166], [4.795, 10.752, 18.172], [7.712, 0.459, 18.174], [0.665, 8.334, 18.177], [6.485, 10.392, 18.18], [1.893, 9.738, 18.196], [5.286, 9.031, 19.896], [2.373, 7.998, 19.895], [7.476, 6.966, 19.888], [6.012, 0.799, 19.899], [3.096, 11.105, 19.9], [0.174, 10.066, 19.906], [6.746, 3.885, 19.879], [3.825, 2.858, 19.882], [0.905, 1.831, 19.885], [4.562, 5.942, 19.882], [1.64, 4.909, 19.88], [5.774, 7.312, 21.641], [2.855, 6.281, 21.638], [7.964, 5.251, 21.638], [6.502, 10.407, 21.646], [3.583, 9.376, 21.644], [0.664, 8.342, 21.642], [7.233, 2.165, 21.64], [4.312, 1.137, 21.643], [1.392, 11.439, 21.643], [5.044, 4.223, 21.636], [2.124, 3.194, 21.638], [4.076, 7.663, 21.642], [1.155, 6.632, 21.638], [6.265, 5.602, 21.638], [4.804, 10.758, 21.645], [1.885, 9.726, 21.644], [6.994, 8.694, 21.643], [5.534, 2.517, 21.64], [2.613, 1.487, 21.641], [7.724, 0.457, 21.644], [3.346, 4.574, 21.637], [0.424, 3.544, 21.637], [5.288, 9.038, 23.392], [2.369, 8.006, 23.389], [7.479, 6.974, 23.389], [6.017, 0.798, 23.392], [3.098, 11.102, 23.392], [0.178, 10.07, 23.392], [6.749, 3.883, 23.392], [3.828, 2.855, 23.391], [0.908, 1.827, 23.394], [4.559, 5.942, 23.39], [1.639, 4.912, 23.389], [5.774, 7.316, 25.133], [2.855, 6.282, 25.134], [7.966, 5.25, 25.137], [6.504, 10.411, 25.141], [3.583, 9.381, 25.137], [0.664, 8.348, 25.135], [7.234, 2.164, 25.148], [4.315, 1.137, 25.147], [1.394, 11.442, 25.145], [5.046, 4.22, 25.142], [2.126, 3.193, 25.145], [4.076, 7.667, 25.134], [1.157, 6.634, 25.135], [6.266, 5.601, 25.136], [4.804, 10.763, 25.143], [1.885, 9.732, 25.139], [6.995, 8.699, 25.136], [5.535, 2.514, 25.147], [2.615, 1.488, 25.148], [7.724, 0.459, 25.146], [3.346, 4.571, 25.141], [0.427, 3.543, 25.144], [5.285, 9.046, 26.881], [2.372, 8.01, 26.874], [7.477, 6.969, 26.874], [6.017, 0.8, 26.909], [3.097, 11.11, 26.903], [0.176, 10.081, 26.891], [6.752, 3.88, 26.902], [3.833, 2.855, 26.912], [0.908, 1.831, 26.911], [4.562, 5.938, 26.877], [1.643, 4.908, 26.895]]}, "structure_relaxed_in_r2scan": {"lattice_angstrom": [[8.029, 0.0, 0.0], [0.0, 11.333, 0.0], [-1.335, 2.6, 46.892]], "species": ["B", "B", "B", "B", "B", "B", "B", "B", "B", "B", "B", "B", "B", "B", "B", "B", "B", "B", "B", "B", "B", "B", "Hf", "Hf", "Hf", "Hf", "Hf", "Hf", "Hf", "Hf", "Hf", "Hf", "Hf", "As", "As", "As", "As", "Ga", "As", "Ga", "Ga", "Ga", "Al", "Al", "Al", "Al", "As", "As", "As", "As", "As", "As", "As", "Ga", "Ga", "As", "Ga", "Ga", "Al", "Al", "Al", "Al", "As", "As", "As", "As", "Ga", "As", "Ga", "As", "Ga", "As", "Ga", "As", "Al", "Al", "Al", "Al", "As", "As", "As", "As", "Ga", "As", "Ga", "As", "Ga", "As", "Ga", "As", "Al", "Al", "Al", "Al", "As", "As", "As", "As", "Ga", "As", "Ga", "As", "Ga", "As", "Ga", "As", "Al", "Al", "Al", "Al", "As", "As", "As", "As", "Ga", "As", "Ga", "As", "Ga", "As", "Ga", "As", "As", "As", "As", "As", "Al", "Al", "Al", "Al", "Ga", "Ga", "Ga", "Ga", "As", "As", "As", "As", "As", "As", "As", "Al", "As", "Al", "Al", "Al", "Ga", "Ga", "Ga", "Ga", "As", "As", "As", "As", "As", "Hf", "Hf", "Hf", "Hf", "Hf", "Hf", "Hf", "Hf", "Hf", "Hf", "Hf", "B", "B", "B", "B", "B", "B", "B", "B", "B", "B", "B", "B", "B", "B", "B", "B", "B", "B", "B", "B", "B", "B", "Hf", "Hf", "Hf", "Hf", "Hf", "Hf", "Hf", "Hf", "Hf", "Hf", "Hf", "B", "B", "B", "B", "B", "B", "B", "B", "B", "B", "B", "B", "B", "B", "B", "B", "B", "B", "B", "B", "B", "B", "Hf", "Hf", "Hf", "Hf", "Hf", "Hf", "Hf", "Hf", "Hf", "Hf", "Hf", "B", "B", "B", "B", "B", "B", "B", "B", "B", "B", "B", "B", "B", "B", "B", "B", "B", "B", "B", "B", "B", "B", "Hf", "Hf", "Hf", "Hf", "Hf", "Hf", "Hf", "Hf", "Hf", "Hf", "Hf"], "cartesian_positions_angstrom": [[2.012, 5.738, -18.262], [7.128, 4.706, -18.226], [2.515, 4.023, -18.239], [5.434, 5.063, -18.235], [4.225, 3.683, -18.234], [0.308, 6.084, -18.236], [1.294, 2.648, -18.2], [7.616, 2.995, -18.199], [3.241, 7.14, -18.224], [4.94, 6.79, -18.21], [7.848, 7.806, -18.199], [4.704, 1.976, -18.188], [3.48, 0.604, -18.175], [6.405, 1.626, -18.19], [3.96, 10.222, -18.178], [0.563, 10.91, -18.177], [6.894, 11.246, -18.17], [1.046, 9.199, -18.19], [2.746, 8.852, -18.192], [1.779, 0.952, -18.167], [5.669, 9.864, -18.175], [6.148, 8.157, -18.182], [3.7, 5.379, -16.602], [0.814, 4.399, -16.561], [1.546, 7.419, -16.566], [5.199, 0.255, -16.501], [6.615, 6.403, -16.512], [2.998, 2.358, -16.444], [7.391, 9.494, -16.443], [5.921, 3.373, -16.46], [2.263, 10.59, -16.428], [4.441, 8.527, -16.419], [8.093, 1.291, -16.416], [2.112, 5.625, -14.488], [2.004, 8.791, -14.468], [6.228, 7.9, -14.403], [6.048, 1.666, -14.306], [4.454, 4.387, -14.281], [1.936, 1.422, -14.196], [7.45, 5.07, -14.244], [3.943, 10.936, -14.153], [-0.013, 11.015, -14.146], [6.072, 8.604, -12.073], [1.915, 2.752, -12.089], [2.026, 8.739, -12.023], [6.013, 2.606, -11.976], [7.899, 4.142, -12.024], [4.025, 3.985, -11.939], [-0.017, 10.059, -11.895], [4.089, 10.018, -11.902], [1.991, 7.072, -10.184], [6.011, 7.086, -10.128], [1.984, 1.445, -10.0], [4.011, 5.659, -10.118], [7.998, 5.653, -10.087], [6.039, 1.38, -9.9], [4.008, 11.393, -9.914], [0.011, 11.362, -9.869], [2.007, 8.435, -8.08], [6.006, 8.468, -8.06], [2.009, 2.869, -8.017], [6.018, 2.891, -7.997], [4.008, 4.293, -8.052], [0.005, 4.283, -8.038], [3.993, 9.877, -8.006], [0.006, 9.847, -7.981], [8.029, 0.0, -6.022], [6.022, 7.089, -6.022], [8.029, 5.667, -6.022], [6.022, 1.422, -6.022], [4.015, 0.0, -6.022], [2.007, 7.089, -6.022], [4.015, 5.667, -6.022], [2.007, 1.422, -6.022], [6.022, 8.5, -4.015], [6.022, 2.833, -4.015], [2.007, 8.5, -4.015], [2.007, 2.833, -4.015], [8.029, 9.911, -4.015], [8.029, 4.245, -4.015], [4.015, 9.911, -4.015], [4.015, 4.245, -4.015], [8.029, 0.0, -2.007], [6.022, 7.089, -2.007], [8.029, 5.667, -2.007], [6.022, 1.422, -2.007], [4.015, 0.0, -2.007], [2.007, 7.089, -2.007], [4.015, 5.667, -2.007], [2.007, 1.422, -2.007], [6.022, 8.5, 0.0], [6.022, 2.833, 0.0], [2.007, 8.5, 0.0], [2.007, 2.833, 0.0], [8.029, 9.911, 0.0], [8.029, 4.245, 0.0], [4.015, 9.911, 0.0], [4.015, 4.245, 0.0], [8.029, 0.0, 2.007], [6.022, 7.089, 2.007], [8.029, 5.667, 2.007], [6.022, 1.422, 2.007], [4.015, 0.0, 2.007], [2.007, 7.089, 2.007], [4.015, 5.667, 2.007], [2.007, 1.422, 2.007], [6.022, 8.5, 4.015], [6.022, 2.833, 4.015], [2.007, 8.5, 4.015], [2.007, 2.833, 4.015], [8.029, 9.911, 4.015], [8.029, 4.245, 4.015], [4.015, 9.911, 4.015], [4.015, 4.245, 4.015], [8.029, 0.0, 6.022], [6.022, 7.089, 6.022], [8.029, 5.667, 6.022], [6.022, 1.422, 6.022], [4.015, 0.0, 6.022], [2.007, 7.089, 6.022], [4.015, 5.667, 6.022], [2.007, 1.422, 6.022], [8.019, 9.88, 7.987], [4.004, 9.897, 7.999], [0.0, 4.253, 8.024], [3.979, 4.254, 8.027], [6.004, 2.858, 8.03], [6.01, 8.487, 8.037], [1.986, 2.815, 8.048], [2.002, 8.484, 8.06], [3.989, 11.327, 9.974], [7.951, 11.284, 9.968], [3.958, 5.739, 9.99], [0.051, 5.712, 9.998], [5.991, 1.396, 10.011], [1.942, 1.35, 10.044], [6.019, 7.045, 10.029], [1.988, 7.197, 10.166], [4.007, 4.169, 11.851], [4.023, 9.888, 11.933], [0.029, 4.236, 11.939], [6.064, 2.868, 11.955], [7.845, 9.91, 11.978], [2.028, 2.767, 12.041], [5.925, 8.402, 12.054], [1.924, 8.605, 12.327], [4.306, 11.01, 14.101], [3.821, 4.798, 14.147], [7.762, 5.216, 14.149], [7.423, 10.956, 14.185], [1.905, 6.63, 14.196], [5.759, 7.205, 14.254], [2.55, 1.847, 14.29], [6.332, 2.263, 14.332], [1.857, 9.742, 14.565], [4.598, 5.965, 16.441], [5.341, 9.043, 16.389], [0.896, 1.824, 16.403], [3.882, 2.885, 16.378], [7.518, 6.972, 16.392], [1.67, 4.943, 16.38], [6.039, 0.729, 16.42], [6.783, 3.871, 16.458], [3.102, 11.115, 16.484], [2.391, 8.017, 16.517], [0.193, 10.061, 16.564], [2.15, 3.198, 18.114], [5.812, 7.325, 18.138], [6.297, 5.613, 18.138], [2.63, 1.501, 18.147], [5.072, 4.229, 18.136], [3.368, 4.565, 18.134], [7.246, 2.166, 18.144], [2.887, 6.275, 18.149], [0.45, 3.548, 18.132], [5.551, 2.512, 18.145], [1.186, 6.624, 18.155], [4.332, 1.145, 18.14], [3.619, 9.386, 18.161], [4.112, 7.671, 18.153], [8.002, 5.26, 18.138], [7.007, 8.682, 18.162], [1.407, 11.454, 18.166], [4.815, 10.757, 18.159], [7.728, 0.462, 18.172], [0.689, 8.335, 18.177], [6.507, 10.403, 18.178], [1.916, 9.732, 18.196], [5.312, 9.033, 19.914], [2.395, 8.004, 19.912], [7.501, 6.971, 19.906], [6.033, 0.798, 19.91], [3.119, 11.106, 19.912], [0.196, 10.069, 19.919], [6.772, 3.884, 19.899], [3.849, 2.859, 19.895], [0.929, 1.833, 19.902], [4.588, 5.946, 19.9], [1.666, 4.917, 19.902], [5.797, 7.316, 21.658], [2.877, 6.285, 21.658], [7.987, 5.257, 21.655], [6.524, 10.411, 21.663], [3.606, 9.38, 21.664], [0.687, 8.348, 21.665], [7.255, 2.168, 21.657], [4.334, 1.138, 21.663], [1.414, 11.442, 21.663], [5.067, 4.226, 21.658], [2.146, 3.196, 21.656], [4.095, 7.665, 21.664], [1.176, 6.634, 21.66], [6.284, 5.604, 21.659], [4.822, 10.76, 21.664], [1.904, 9.728, 21.666], [7.014, 8.696, 21.664], [5.553, 2.516, 21.659], [2.632, 1.486, 21.663], [7.741, 0.457, 21.664], [3.364, 4.574, 21.658], [0.443, 3.545, 21.658], [5.308, 9.038, 23.416], [2.39, 8.006, 23.418], [7.497, 6.974, 23.417], [6.039, 0.797, 23.422], [3.12, 11.102, 23.423], [0.199, 10.069, 23.418], [6.77, 3.884, 23.417], [3.849, 2.858, 23.419], [0.929, 1.828, 23.424], [4.58, 5.944, 23.418], [1.662, 4.915, 23.417], [5.795, 7.317, 25.172], [2.876, 6.285, 25.172], [7.985, 5.254, 25.174], [6.524, 10.412, 25.177], [3.605, 9.382, 25.173], [0.684, 8.349, 25.172], [7.254, 2.166, 25.182], [4.335, 1.139, 25.179], [1.414, 11.443, 25.181], [5.066, 4.223, 25.18], [2.147, 3.195, 25.183], [4.094, 7.666, 25.174], [1.174, 6.634, 25.172], [6.283, 5.601, 25.174], [4.822, 10.761, 25.182], [1.902, 9.731, 25.174], [7.011, 8.698, 25.172], [5.552, 2.514, 25.184], [2.633, 1.486, 25.184], [7.74, 0.458, 25.18], [3.364, 4.571, 25.18], [0.442, 3.543, 25.184], [5.302, 9.04, 26.923], [2.394, 8.007, 26.913], [7.497, 6.969, 26.915], [6.036, 0.797, 26.95], [3.118, 11.106, 26.939], [0.195, 10.073, 26.926], [6.77, 3.883, 26.941], [3.852, 2.858, 26.947], [0.928, 1.829, 26.948], [4.583, 5.941, 26.926], [1.662, 4.912, 26.93]]}}], "notes_on_the_results": {"notes": ["in cell 2 the two interfaces together are rich in the semiconductor's anions, as the search could choose among a face's endings and add atoms; a real contact with fewer to draw on could have another barrier", "the search could add or remove atoms at the chemical potentials given, as if from a reservoir, and the interface energy includes what that gained; had the two crystals been their only source, with pure elements left over or the alloy's proportions shifted, the same cells would give 3.27 J/m², or less if those elements reacted in turn"]}, "run_times": ["structure search with the learned potential PET-MAD, 7 runs (167 to 265 atoms): 695 to 1,459 s each on 16 vCPUs (AMD EPYC).", "r²SCAN relaxation in our DFT code, 2 runs (250 to 265 atoms): 261 to 766 s each on 60 vCPUs (Intel Xeon).", "r²SCAN single point in our DFT code (250 atoms): 1,800 s on 60 vCPUs (Intel Xeon).", "r²SCAN relaxation in our DFT code (167 atoms): 173 s on 16 vCPUs (AMD EPYC).", "r²SCAN single point in our DFT code (167 atoms): 322 s on 16 vCPUs (Intel Xeon).", "r²SCAN single point in our DFT code (265 atoms): 243 s on 60 vCPUs (AMD EPYC)."]}